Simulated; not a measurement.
{"formula": "MgSe2O5", "space_group": "Pbcn", "property": "point defect", "of": {"defect": "O vacancy", "site": ["O", "8d", 0.1912, 0.2086, 0.1572]}, "method": {"name": "HSE06 supercell at one k-point, with the atoms held where r²SCAN left them after a search in PBEsol, and corrected for its size", "program": "VASP 6.6.1, with our DFT code for the band gap and the permittivities, and pydefect 0.10.1 for the correction", "known_error": "Seven anion vacancies' levels were 0.5 eV from measured ones on average."}, "notes": ["The remaining notes are on the crystal's structure and ground state.", "The gap in r²SCAN is typically 20 to 30% too narrow, by our tests."], "caution": "Some of these results are doubtful; see the notes after them.", "values": {"host_band_gap_eV": 4.4, "stable_charges": [2, 1, 0], "further_charges_may_be_stable": true, "transition_levels": [{"charges": "+2/+1", "above_valence_band_eV": 1.34, "below_conduction_band_eV": 3.05}, {"charges": "+1/0", "above_valence_band_eV": 1.65, "below_conduction_band_eV": 2.75}]}, "structure": {"cell": {"a": 6.825, "b": 10.39, "c": 6.044}, "sites": [["Mg", "4c", 0, 0.0601, 0.25], ["Se", "8d", 0.1329, 0.3456, 0.0304], ["O", "4c", 0, 0.4315, 0.25], ["O", "8d", 0.1576, 0.0679, 0.5477], ["O", "8d", 0.1912, 0.2086, 0.1572]], "relaxed_in": "r²SCAN", "starting_structure": "a calculated one from the Materials Project"}, "ground_state": {"method": "r²SCAN", "program": "our DFT code", "energy_above_hull_meV_per_atom": 0, "magnetic_order": "none"}, "notes_on_the_results": {"notes": ["Charges from +2 to 0 were calculated, in a supercell of 128 atoms whose images lie 12.4 Å apart. There, at one mean-value k-point, away from Γ, VASP relaxed seven defect structures with PBEsol, and then, with r²SCAN, the best at each charge that the defect held. A relaxation stops, often at its first step in the second functional, once it is predicted to gain under 4 meV more in the first or 8 meV in the second, and that gain is counted. One that runs out of steps may have up to 50 meV left. The size correction (after Kumagai and Oba) uses a static permittivity of 6.8 to 11.4 by axis. Of three sites it is on the one that is lowest at a charge of +2, by 0.13 and 0.96 eV in PBEsol. Its other charges were started only there, and on another site its levels may differ.", "VASP then ran HSE06 on three of the defect's structures and on the perfect cell, with the atoms held. Those are the states that were stable in r²SCAN or might become so, and the hybrid hasn't tested any other charge. The valence-band top is the perfect cell's highest level, moved by r²SCAN's step from its k-point to the true top, and the gap of 4.4 eV is HSE06's by our DFT code.", "As the Fermi level rises through the gap, the defect's charge goes from +2 to +1, then 0. (+2/+1) lies 1.34 eV above the valence-band top and 3.05 eV below the conduction-band bottom. (+1/0) lies 1.65 eV above the valence-band top and 2.75 eV below the conduction-band bottom. No negative state was found to be stable in the gap.", "Counting from the valence-band top, the study from r²SCAN's energies, in the same gap, has (+2/+1) at 1.27 eV; (+1/0) at 1.67 eV.", "At a charge of +2, its nearest Se (at first 1.67 Å away) moves about 0.6 Å outwards. At a charge of +1, with one unpaired electron and 82% of the atoms' spin on one Se and one O, its nearest Se (at first 1.67 Å away) moves about 0.05 Å outwards. At a charge of 0, its nearest Se (at first 1.67 Å away) moves about 0.1 Å inwards.", "At a charge of +2, HSE06 leaves a force of 0.9 eV/Å, net of any in the perfect cell, on an atom, so that state might gain up to some tenths of an eV by relaxing.", "No run was made at a negative charge, since the search stops where PBEsol shows no level of the defect's own for more electrons, so such a state isn't ruled out.", "HSE06 often makes so wide a gap too narrow, by a few tenths of an eV or, in the widest, by over 2 eV, so levels may lie further from one edge or both than is given, and one just inside the true gap may be missed."]}, "run_times": {"this_property": ["Our DFT code, r²SCAN single point (32 atoms, 24 k-points): 16 s on 4 vCPUs (AMD EPYC).", "Our DFT code, HSE06 single point with band energies (32 atoms, 18 k-points, bands at 1 k-point): 92 s on 16 vCPUs (AMD EPYC).", "Our DFT code, r²SCAN single point with band energies (32 atoms, 75 k-points, bands at 4 k-points): 11 s on 16 vCPUs (AMD EPYC).", "Our DFT code, r²SCAN DFPT Γ-point phonons, permittivity and Born charges with their ground state (32 atoms, 24 k-points, further k-points of its own for the field's response): 2.1 min on 16 vCPUs (AMD EPYC).", "pydefect, finite-size charge corrections, 10 runs: 2 to 4 s each on 4 vCPUs, summing to 29 s.", "Its runs, timed or not, include those on the perfect crystal, and the semilocal search for the defect's structures."]}}